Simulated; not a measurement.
{"formula": "Nb3IBr7", "space_group": "P3m1", "property": "a calculation that gave no result", "of": {"calculation": "a fit to the energies of spin orders", "settings": {"transition": "Néel"}}, "method": {"name": "a fit to the energies of spin orders, for the crystal as relaxed in r²SCAN+rVV10", "program": "The DFT code for the ground state"}, "notes": ["The remaining notes are on the crystal's structure and ground state.", "r²SCAN+rVV10 can choose the wrong magnetic order, or give one to a crystal that really has none."], "caution": "The crystal's structure or ground state is in some doubt; see the notes after the results.", "structure": {"cell": {"a": 7.139, "c": 6.912}, "sites": [["Nb", "3d", 0.1351, 0.8649, 0], ["I", "1a", 0, 0, 0.3127], ["Br", "1b", "1/3", "2/3", 0.7925], ["Br", "3d", 0.502, 0.498, 0.2053], ["Br", "3d", 0.8324, 0.1676, 0.7484]], "relaxed_in": "r²SCAN+rVV10", "starting_structure": "a calculated one from the Alexandria database"}, "ground_state": {"method": "r²SCAN+rVV10", "program": "dft", "energy_above_hull_meV_per_atom": 10, "magnetic_order": "antiferromagnetic"}, "notes_on_the_results": {"notes": ["The calculation in r²SCAN+rVV10 gave no ordering temperature. The couplings were to be fitted to the energies of collinear orders. 14 runs were made, in cells of up to 22 atoms, of which 7 are left out, for moments that changed their sizes or directions. The k-meshes have 36 to 80 points. That leaves too few to fix the couplings, so there are no values. Spins that turn over or change size with their order don't follow a Heisenberg model.", "The remaining notes are on the crystal's structure and ground state.", "Where a spin is spread over several atoms, as here, the gap in r²SCAN+rVV10 was typically about half of HSE06's in our tests."]}, "run_times": {"this_calculation": ["r²SCAN+rVV10 single point, 13 runs (spin-polarised): from 9 s to 52 s (both of those: 22 atoms, 36 k-points) on 16 vCPUs, summing to 5.2 min.", "r²SCAN+rVV10 single point (11 atoms, 80 k-points, spin-polarised): 28 s on 4 vCPUs (Intel Xeon).", "Together these used 85 vCPU-minutes."]}}